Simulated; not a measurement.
{"formula": "CsNa2SbCl6", "space_group": "R3", "property": "effective masses", "method": {"name": "r²SCAN+rVV10 without spin–orbit coupling or phonons, as the bare bands' conductivity masses, averaged over each edge's carriers at 300 K", "program": "The DFT code and BoltzTraP2 26.3.1", "known_error": "We have no test on bands as narrow as its holes', whose masses depend strongly on the functional, and whose real carriers often hop as small polarons, while in our tests the electrons' masses of 12 semiconductors were 8% off HSE06's."}, "notes": ["A carrier's mass is the harmonic mean over directions.", "The distance to the next band is the least at one k-point, among the states within 0.1 eV of the edge.", "A density-of-states mass gives the effective density of states at 300 K, and can lie under the conductivity mass where a band isn't parabolic.", "Spin–orbit coupling on its heavy atoms can change the masses markedly.", "Coordinates of k are in the reciprocal axes of the conventional cell.", "The remaining notes are on the crystal's structure and ground state.", "The gap of a halide in r²SCAN+rVV10 is typically 25 to 35% too narrow, by our tests.", "With spin–orbit coupling a gap in r²SCAN+rVV10 is usually too narrow, so it needn't be nearer the real one than the gap without."], "structure": {"cell": {"a": 7.203, "c": 19.194}, "sites": [["Cs", "3a", 0, 0, 0], ["Na", "3a", 0, 0, 0.216], ["Na", "3a", 0, 0, 0.7435], ["Sb", "3a", 0, 0, 0.5476], ["Cl", "9b", -0.0078, 0.3301, 0.1452], ["Cl", "9b", 0.1326, 0.7784, 0.3022]], "relaxed_in": "r²SCAN+rVV10", "starting_structure": "a calculated one from the Alexandria database"}, "values": {"electron_mass_mₑ": 2.7, "electron_masses_by_direction_mₑ": {"in the ab plane": 2.2, "along c": 5.4}, "electron_density_of_states_mass_mₑ": 2.3, "effective_density_of_conduction_states_at_300_K_per_cm3": 8.9e+19, "conduction_bottom_at": "zone-boundary point k = (0, 0, 1.5)", "distance_to_the_next_conduction_band_eV": 0.16, "hole_mass_mₑ": 18, "hole_masses_by_direction_mₑ": {"in the ab plane": 15, "along c": 32}, "hole_density_of_states_mass_mₑ": 20, "effective_density_of_valence_states_at_300_K_per_cm3": 2.2e+21, "valence_top_at": "near k = (0.36, −0.34, 0.13)", "distance_to_the_next_valence_band_eV": 0.89}, "ground_state": {"method": "r²SCAN+rVV10", "program": "dft", "energy_above_hull_meV_per_atom": 55, "magnetic_order": "none"}, "run_times": {"this_property": ["r²SCAN+rVV10 single point with band energies, 2 runs (10 atoms, 50 k-points): 9 s (bands at 1 k-point) and 16 s (bands at 40 k-points) on 4 vCPUs (Intel Xeon).", "r²SCAN+rVV10 single point with band energies, 4 runs (10 atoms, 50 k-points): from 15 s (bands at 61 k-points) to 31 s (bands at 320 k-points) on 16 vCPUs (Intel Xeon), summing to 91 s.", "BoltzTraP2, band interpolation and Boltzmann transport (10 atoms, 4 bands, 278 irreducible k-points): 4 s on 4 vCPUs (Intel Xeon).", "Together these used 26 vCPU-minutes."]}}